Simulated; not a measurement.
{"formula": "ScPtZnAl", "space_group": "F-43m", "property": "optical response and colour of a metal", "method": {"name": "r²SCAN", "program": "dft", "known_error": "In our tests on 21 metals, its reflectance near 633 nm missed the measured one by 4 percentage points in the median, but by 19 to 28 in copper, TiN and AuAl₂, and in an earlier test by 38 in VN."}, "notes": ["The spectrum is that of independent particles, without local fields or spin–orbit coupling. The free electrons' damping isn't calculated, but taken as 0.1 eV. The transitions between bands are smeared by 0.1 eV, and their lifetimes, which would smooth peaks and dips, are left out.", "A reflectance is a flat surface's at normal incidence, and the colour is that of its mirror reflection in daylight. They and ε are means over polarisations. The film is free-standing and has that mean ε, and the sunlight is AM1.5G. The sphere is far smaller than the wavelength, and a value for a range is a mean over photon energy. The dip is the lowest clear local minimum from 390 to 750 nm, and its place is only rough.", "The lowest plasmon is taken as the first energy at which ε₁ rises through zero with an ε₂ under 2, or under 5 if that zero is sharp. The strongest peak of energy loss can lie far higher. Over 8 eV ε₁ often grazes zero, so the plasmon can be many eV wide, and another zero could have counted. Its energy hasn't been tested against measurement."], "structure": {"cell": {"a": 6.337}, "sites": [["Sc", "4a", 0, 0, 0], ["Pt", "4c", 0.25, 0.25, 0.25], ["Zn", "4d", 0.75, 0.75, 0.75], ["Al", "4b", 0.5, 0.5, 0.5]], "relaxed_in": "r²SCAN", "starting_structure": "a calculated one from the Alexandria database"}, "values": {"unscreened_plasma_energy_of_free_electrons_eV": 4.3, "lowest_plasmon_eV": 14.88, "interband_onset_eV": null, "reflectance_percent": {"450 nm": 37, "550 nm": 47, "633 nm": 59, "650 nm": 62}, "permittivity_at_633_nm": {"ε1": -6.4, "ε2": 15}, "dip_in_reflectance": {"wavelength_nm": 440, "reflectance_percent": 36}, "interband_ε2": {"0.5 eV": 0.85, "0.75 eV": 0.38, "1 eV": 7.1, "1.25 eV": 53, "1.5 eV": 53, "2 eV": 14, "3 eV": 11, "5 eV": 11}, "plasmonic_quality_−ε1/ε2_at_633_nm": 0.44, "colour_CIELAB": {"L*": 75, "a*": 4, "b*": 11, "C*": 12}, "sunlight_absorbed_by_an_opaque_piece_percent": 44, "daylight_through_a_10_nm_film_percent": 33, "absorption_of_a_small_sphere_in_water_um2_per_um3": {"400 to 700 nm": 18, "700 to 1350 nm": 2.5}, "mean_interband_ε2_from_800_to_2500_nm": 23}, "ground_state": {"method": "r²SCAN", "program": "dft", "energy_above_hull_meV_per_atom": 91, "magnetic_order": "none"}, "notes_on_the_results": {"notes": ["The mean ε₁ first rises through zero at 0.73 eV, but with an ε₂ of 5.2 that is too damped to count as a plasmon. The lowest zero that is sharp, or has little loss, is the plasmon at 14.88 eV.", "Up to 8 eV, the mean ε₂ of the transitions between bands has local peaks of 57 at 1.4 eV, 15 at 3.9 eV and 14 at 5.9 eV. It is already over 1 at 0.3 eV, the lowest energy that is looked at, so no onset is given. But it falls under 1 higher up. Counting only energies below 5 eV, it stays there longest from 0.47 eV, and that stretch ends at 0.91 eV. A clear window, in which it stays under 1 just above the plasmon, is looked for only where the plasmon lies under 5 eV.", "Between 0.5 and 5 eV, a small sphere of it in water absorbs with its most prominent peak at 0.70 eV, where its cross-section for each volume is 13 μm² per μm³ and ε is −3.3 + 5.7i. By 5 eV that cross-section has risen further, to 47. The sphere's plasmon needs ε₁ near −3.5 and a small ε₂."]}, "run_times": {"this_property": ["r²SCAN single point with independent-particle optics (4 atoms, 1,024 k-points, 53 bands, k·p interpolation between the k-points): 30 s on 4 vCPUs (Intel Xeon)."]}}